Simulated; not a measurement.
{"formula": "SrGa2O4", "space_group": "P2_1/c", "property": "relaxed structure and ground state", "method": {"name": "BLYP", "program": "dft", "in_general": "The crystal is relaxed with density functional theory in a plane-wave PAW code, using BLYP, a GGA functional, with spin. DFT starts from a learned potential's guess (PET-MAD or PET-OMat) where that lies near the starting structure, and from the starting structure too where the guess goes far. A few collinear magnetic orders are tried wherever a moment survives, and the relaxation keeps the starting symmetry unless such an order lowers it. All this is at 0 K, for perfectly ordered crystals, without zero-point energy, spin–orbit coupling, a Hubbard U or long-range dispersion forces."}, "structure": {"cell": {"a": 8.567, "b": 9.216, "c": 10.951, "beta": 94.21}, "sites": [["Sr", "4e", -0.0006, 0.2151, 0.3704], ["Sr", "4e", 0.4673, 0.7428, 0.1459], ["Ga", "4e", 0.1791, 0.0601, 0.1385], ["Ga", "4e", 0.22, 0.5623, 0.3696], ["Ga", "4e", 0.2953, 0.1057, 0.6185], ["Ga", "4e", 0.3046, 0.5957, 0.8881], ["O", "4e", 0.0188, 0.0101, 0.8246], ["O", "4e", 0.1546, 0.246, 0.0724], ["O", "4e", 0.2195, 0.5669, 0.0403], ["O", "4e", 0.2304, 0.7461, 0.2925], ["O", "4e", 0.2636, 0.5803, 0.5388], ["O", "4e", 0.2832, 0.0773, 0.297], ["O", "4e", 0.3452, 0.0641, 0.7852], ["O", "4e", 0.4902, 0.1593, 0.5662]], "relaxed_in": "BLYP", "starting_structure": "a calculated one from the Materials Project", "before_relaxation": {"space_group": "P2_1/c", "cell": {"a": 8.396, "b": 9.012, "c": 10.71, "beta": 94}, "sites": [["Sr", "4e", 0.0044, 0.2119, 0.3685], ["Sr", "4e", 0.4641, 0.7375, 0.1508], ["Ga", "4e", 0.1777, 0.056, 0.1397], ["Ga", "4e", 0.2207, 0.5647, 0.3697], ["Ga", "4e", 0.2938, 0.1075, 0.6202], ["Ga", "4e", 0.3044, 0.5945, 0.8899], ["O", "4e", 0.0214, 0.0114, 0.8202], ["O", "4e", 0.1514, 0.244, 0.0754], ["O", "4e", 0.2165, 0.5652, 0.0418], ["O", "4e", 0.2265, 0.7496, 0.2922], ["O", "4e", 0.2607, 0.5858, 0.5396], ["O", "4e", 0.2828, 0.0796, 0.2981], ["O", "4e", 0.3519, 0.0588, 0.7857], ["O", "4e", 0.49, 0.1609, 0.5663]]}}, "values": {"volume_Å3_per_atom": 15.4, "density_g_per_cm3": 4.48, "formation_energy_eV_per_atom": -2.303, "band_gap_eV": 2.99, "least_direct_gap_eV": 2.99, "magnetic_order": "none"}, "notes_on_the_results": {"notes": ["Relaxed SrGa₂O₄: space group P2_1/c, 56 atoms in the primitive cell, 15.40 Å³ per atom, 4.48 g/cm³", "Neighbours: Sr1 has 7 O (4 at 2.52 to 2.59 and 3 at 2.91 to 3.15 Å) [2 more O at 3.62 to 3.64 Å]. Sr2 has 6 O at 2.48 to 2.85 Å [1 more O at 3.27 Å]. Ga1, Ga2, Ga3 and Ga4 have 4 O at 1.87 to 1.90 Å [GaO₄ tetrahedron, angles 100 to 120°]. O1 and O5 have 2 Ga at 1.87 to 1.89 Å (117 to 130° apart) and 2 Sr (1 at 2.59 to 2.60 and 1 at 2.97 to 3.15 Å). O2, O7 and O8 have 2 Ga at 1.87 to 1.89 Å (121 to 132° apart) and 1 Sr at 2.48 to 2.52 Å. O3, O4 and O6 have 2 Ga at 1.88 to 1.90 Å (112 to 118° apart) and 2 Sr at 2.57 to 2.91 Å. The shortest Ga–Ga distance is 3.14 Å, Sr–Ga 3.34 Å and Sr–Sr 4.00 Å.", "Formation energy: −2.303 eV per atom, from fcc Sr (space group Fm-3m), α-Ga (space group Cmce) and O₂ molecules.", "Magnetism: no moments survive from a start with parallel spins.", "Band gap (BLYP): 2.99 eV, direct, at Γ. The valence bands are as high at a point near k = (0, 0.21, 0), to within 0.01 eV. Here k is in the reciprocal axes of the conventional cell."]}, "run_times": {"this_calculation": ["The learned potential PET-MAD, first guess at the structure, which DFT may not use (56 atoms): 24 s on 4 vCPUs (Intel Xeon).", "BLYP single point, 2 runs (56 atoms): 16 s (54 k-points) and 23 s (12 k-points, spin-polarised) on 16 vCPUs (AMD EPYC).", "BLYP relaxation (56 atoms, 12 k-points, 6 steps): 17 s on 16 vCPUs (AMD EPYC).", "BLYP single point with band energies, 2 runs (56 atoms, 12 k-points): 18 s (bands at 29 k-points) and 54 s (bands at 59 k-points) on 16 vCPUs (AMD EPYC).", "Together these used 36 vCPU-minutes."]}}